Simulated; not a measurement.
{"formula": "LiFePO4", "space_group": "Pnma", "property": "permittivity and refractive index", "units": {}, "notes": ["The starting structure is a measured one from the Crystallography Open Database, with 28 atoms in the primitive cell.", "The ground states with a U are in r²SCAN+U (U = 2.5 eV on Fe) and PBE+U (U = 3.5 eV on Fe).", "Each ground state has the lowest of a few collinear magnetic orders, which needn't be the real crystal's.", "A method without structure_from relaxed the crystal itself. Its time sums all of its runs on this crystal, with any search of magnetic orders. A method with structure_from starts from that ground state, whose runs its time leaves out, and so does one with relaxed_again_from, which then relaxes the crystal by its own method. Runs on elements and free atoms, which many crystals share, are mostly left out too. Machines differ, so like runs' times can differ severalfold. K-points are counted before symmetry."], "caution": "Some of these results are doubtful; see the notes after them.", "calculated": {"GGAs": [{"method": "BLYP", "program": "dft", "structure_from": "BLYP", "calculation": "the dielectric response", "magnetic_order_of_its_ground_state": "antiferromagnetic", "qualified_as": {"refractive index": "of the electrons alone, at long wavelengths", "birefringence": "of the electrons alone, at long wavelengths; in size"}, "caution": "Some of these results are doubtful; see the notes after them.", "values": {"static permittivity": 11.6, "electronic permittivity": 3.72, "refractive index": 1.93, "birefringence": 0.135}, "details": {"static permittivity": "a mean over directions, with 13.3 along a, 11.5 along b and 9.93 along c of the calculated Pnma cell", "electronic permittivity": "a mean over directions, with 3.7 along a, 3.99 along b and 3.47 along c of the calculated Pnma cell", "refractive index": "a mean over directions, with 1.92 along a, 2 along b and 1.86 along c of the calculated Pnma cell"}, "vCPU_hours": 13, "longest_run": "BLYP DFPT Γ-point phonons, permittivity and Born charges with their ground state (28 atoms, 126 k-points, 504-point k-mesh for the field's response in a reduced basis, spin-polarised): 50 min on 16 vCPUs (AMD EPYC)", "notes_on_the_results": {"notes": ["In BLYP, whose gaps are usually too narrow, the least direct gap is only 0.48 eV, so the index and the figures that follow from it may be too large."]}}, {"method": "PBE", "program": "dft", "structure_from": "PBE", "calculation": "the dielectric response", "magnetic_order_of_its_ground_state": "antiferromagnetic", "qualified_as": {"refractive index": "of the electrons alone, at long wavelengths", "birefringence": "of the electrons alone, at long wavelengths; in size"}, "caution": "Some of these results are doubtful; see the notes after them.", "values": {"static permittivity": 10.5, "electronic permittivity": 3.8, "refractive index": 1.95, "birefringence": 0.122}, "details": {"static permittivity": "a mean over directions, with 11.7 along a, 10.4 along b and 9.38 along c of the calculated Pnma cell", "electronic permittivity": "a mean over directions, with 3.81 along a, 4.03 along b and 3.56 along c of the calculated Pnma cell", "refractive index": "a mean over directions, with 1.95 along a, 2.01 along b and 1.89 along c of the calculated Pnma cell"}, "vCPU_hours": 16, "longest_run": "PBE DFPT Γ-point phonons, permittivity and Born charges with their ground state (28 atoms, 126 k-points, 504-point k-mesh for the field's response in a reduced basis, spin-polarised): 59 min on 16 vCPUs (AMD EPYC)", "notes_on_the_results": {"notes": ["In PBE, whose gaps are usually too narrow, the least direct gap is only 0.50 eV, so the index and the figures that follow from it may be too large."]}}, {"method": "PBEsol", "program": "dft", "structure_from": "PBEsol", "calculation": "the dielectric response", "magnetic_order_of_its_ground_state": "antiferromagnetic", "qualified_as": {"refractive index": "of the electrons alone, at long wavelengths", "birefringence": "of the electrons alone, at long wavelengths; in size"}, "caution": "Some of these results are doubtful; see the notes after them.", "values": {"static permittivity": 10.2, "electronic permittivity": 4.44, "refractive index": 2.11, "birefringence": 0.218}, "details": {"static permittivity": "a mean over directions, with 11.2 along a, 10.4 along b and 9.03 along c of the calculated Pnma cell", "electronic permittivity": "a mean over directions, with 4.63 along a, 4.8 along b and 3.9 along c of the calculated Pnma cell", "refractive index": "a mean over directions, with 2.15 along a, 2.19 along b and 1.97 along c of the calculated Pnma cell"}, "vCPU_hours": 14, "longest_run": "PBEsol DFPT Γ-point phonons, permittivity and Born charges with their ground state (28 atoms, 140 k-points, 560-point k-mesh for the field's response in a reduced basis, spin-polarised): 54 min on 16 vCPUs (AMD EPYC)", "notes_on_the_results": {"notes": ["In PBEsol, whose gaps are usually too narrow, the least direct gap is only 0.30 eV, so the index and the figures that follow from it may be too large."]}}, {"method": "PBEsol", "program": "dft", "structure_from": "r²SCAN+U", "calculation": "the electrons' response", "magnetic_order_of_its_ground_state": "antiferromagnetic", "qualified_as": {"electronic permittivity": "on the structure from r²SCAN+U", "refractive index": "on the structure from r²SCAN+U, of the electrons alone, at long wavelengths", "birefringence": "on the structure from r²SCAN+U, of the electrons alone, at long wavelengths; in size"}, "values": {"electronic permittivity": 4.27, "refractive index": 2.07, "birefringence": 0.187}, "details": {"electronic permittivity": "a mean over directions, with 4.55 along a, 4.48 along b and 3.78 along c of the calculated Pnma cell", "refractive index": "a mean over directions, with 2.13 along a, 2.12 along b and 1.94 along c of the calculated Pnma cell"}, "vCPU_hours": 0.6, "longest_run": "PBEsol DFPT permittivity and Born charges with their ground state (28 atoms, 36 k-points, 144-point k-mesh for the field's response in a reduced basis, spin-polarised): 2.0 min on 16 vCPUs (AMD EPYC)"}, {"method": "revPBE", "program": "dft", "structure_from": "revPBE", "calculation": "the dielectric response", "magnetic_order_of_its_ground_state": "antiferromagnetic", "qualified_as": {"refractive index": "of the electrons alone, at long wavelengths", "birefringence": "of the electrons alone, at long wavelengths; in size"}, "caution": "Some of these results are doubtful; see the notes after them.", "values": {"static permittivity": 11.2, "electronic permittivity": 3.6, "refractive index": 1.9, "birefringence": 0.0969}, "details": {"static permittivity": "a mean over directions, with 12.6 along a, 11 along b and 9.91 along c of the calculated Pnma cell", "electronic permittivity": "a mean over directions, with 3.59 along a, 3.78 along b and 3.41 along c of the calculated Pnma cell", "refractive index": "a mean over directions, with 1.9 along a, 1.94 along b and 1.85 along c of the calculated Pnma cell"}, "vCPU_hours": 13, "longest_run": "revPBE DFPT Γ-point phonons, permittivity and Born charges with their ground state (28 atoms, 120 k-points, 480-point k-mesh for the field's response in a reduced basis, spin-polarised): 50 min on 16 vCPUs (AMD EPYC)", "notes_on_the_results": {"notes": ["In revPBE, whose gaps are usually too narrow, the least direct gap is only 0.59 eV, so the index and the figures that follow from it may be too large."]}}, {"method": "RPBE", "program": "dft", "structure_from": "RPBE", "calculation": "the dielectric response", "magnetic_order_of_its_ground_state": "antiferromagnetic", "qualified_as": {"refractive index": "of the electrons alone, at long wavelengths", "birefringence": "of the electrons alone, at long wavelengths; in size"}, "caution": "Some of these results are doubtful; see the notes after them.", "values": {"static permittivity": 11.4, "electronic permittivity": 3.55, "refractive index": 1.89, "birefringence": 0.093}, "details": {"static permittivity": "a mean over directions, with 13 along a, 11.3 along b and 10.1 along c of the calculated Pnma cell", "electronic permittivity": "a mean over directions, with 3.55 along a, 3.73 along b and 3.38 along c of the calculated Pnma cell", "refractive index": "a mean over directions, with 1.88 along a, 1.93 along b and 1.84 along c of the calculated Pnma cell"}, "vCPU_hours": 16, "longest_run": "RPBE DFPT Γ-point phonons, permittivity and Born charges with their ground state (28 atoms, 120 k-points, 480-point k-mesh for the field's response in a reduced basis, spin-polarised): 58 min on 16 vCPUs (AMD EPYC)", "notes_on_the_results": {"notes": ["In RPBE, whose gaps are usually too narrow, the least direct gap is only 0.62 eV, so the index and the figures that follow from it may be too large."]}}], "GGAs with dispersion forces": [{"method": "PBE+D3", "program": "dft", "structure_from": "PBE+D3", "calculation": "the dielectric response", "magnetic_order_of_its_ground_state": "antiferromagnetic", "qualified_as": {"refractive index": "of the electrons alone, at long wavelengths", "birefringence": "of the electrons alone, at long wavelengths; in size"}, "caution": "Some of these results are doubtful; see the notes after them.", "values": {"static permittivity": 9.95, "electronic permittivity": 3.82, "refractive index": 1.96, "birefringence": 0.132}, "details": {"static permittivity": "a mean over directions, with 11.1 along a, 9.94 along b and 8.85 along c of the calculated Pnma cell", "electronic permittivity": "a mean over directions, with 3.82 along a, 4.08 along b and 3.57 along c of the calculated Pnma cell", "refractive index": "a mean over directions, with 1.95 along a, 2.02 along b and 1.89 along c of the calculated Pnma cell"}, "vCPU_hours": 13, "longest_run": "PBE+D3 DFPT Γ-point phonons, permittivity and Born charges with their ground state (28 atoms, 120 k-points, 240-point k-mesh for the field's response in a reduced basis, spin-polarised): 50 min on 16 vCPUs (AMD EPYC)", "notes_on_the_results": {"notes": ["In PBE+D3, whose gaps are usually too narrow, the least direct gap is only 0.51 eV, so the index and the figures that follow from it may be too large."]}}, {"method": "revPBE+D3", "program": "dft", "structure_from": "revPBE+D3", "calculation": "the dielectric response", "magnetic_order_of_its_ground_state": "antiferromagnetic", "qualified_as": {"refractive index": "of the electrons alone, at long wavelengths", "birefringence": "of the electrons alone, at long wavelengths; in size"}, "caution": "Some of these results are doubtful; see the notes after them.", "values": {"static permittivity": 9.59, "electronic permittivity": 3.7, "refractive index": 1.92, "birefringence": 0.115}, "details": {"static permittivity": "a mean over directions, with 10.6 along a, 9.6 along b and 8.6 along c of the calculated Pnma cell", "electronic permittivity": "a mean over directions, with 3.68 along a, 3.94 along b and 3.49 along c of the calculated Pnma cell", "refractive index": "a mean over directions, with 1.92 along a, 1.98 along b and 1.87 along c of the calculated Pnma cell"}, "vCPU_hours": 26, "longest_run": "revPBE+D3 DFPT Γ-point phonons, permittivity and Born charges with their ground state (28 atoms, 120 k-points, 240-point k-mesh for the field's response in a reduced basis, spin-polarised): 99 min on 16 vCPUs (Intel Xeon)", "notes_on_the_results": {"notes": ["In revPBE+D3, whose gaps are usually too narrow, the least direct gap is only 0.60 eV, so the index and the figures that follow from it may be too large."]}}], "meta-GGAs": [{"method": "r²SCAN+D3, with HSE06's ε∞", "program": "dft", "structure_from": "r²SCAN+D3", "calculation": "the dielectric response", "magnetic_order_of_its_ground_state": "antiferromagnetic", "caution": "Some of these results are doubtful; see the notes after them.", "values": {"static permittivity": 8.43}, "details": {"static permittivity": "a mean over directions, with 9.21 along a, 8.33 along b and 7.73 along c of the calculated Pnma cell"}, "vCPU_hours": 64, "longest_run": "r²SCAN+D3 finite-difference Γ-point phonons with their ground state (28 atoms, 80 k-points, spin-polarised): 50 min on 16 vCPUs (Intel Xeon)", "time_is_shared_with": ["HSE06"]}, {"method": "r²SCAN+D4, with HSE06's ε∞", "program": "dft", "structure_from": "r²SCAN+D4", "calculation": "the dielectric response", "magnetic_order_of_its_ground_state": "antiferromagnetic", "values": {"static permittivity": 8.14}, "details": {"static permittivity": "a mean over directions, with 8.59 along a, 8.24 along b and 7.59 along c of the calculated Pnma cell"}, "vCPU_hours": 67, "longest_run": "r²SCAN+D4 finite-difference Γ-point phonons with their ground state (28 atoms, 80 k-points, spin-polarised): 64 min on 16 vCPUs (Intel Xeon)", "time_is_shared_with": ["HSE06"]}, {"method": "r²SCAN+rVV10, with HSE06's ε∞", "program": "dft", "structure_from": "r²SCAN+rVV10", "calculation": "the dielectric response", "magnetic_order_of_its_ground_state": "antiferromagnetic", "values": {"static permittivity": 8.0}, "details": {"static permittivity": "a mean over directions, with 8.43 along a, 8.08 along b and 7.48 along c of the calculated Pnma cell"}, "vCPU_hours": 78, "longest_run": "r²SCAN+rVV10 finite-difference Γ-point phonons with their ground state (28 atoms, 80 k-points, spin-polarised): 1.7 h on 16 vCPUs (AMD EPYC)", "time_is_shared_with": ["HSE06"]}, {"method": "r²SCAN, with HSE06's ε∞", "program": "dft", "structure_from": "r²SCAN", "calculation": "the dielectric response", "magnetic_order_of_its_ground_state": "antiferromagnetic", "values": {"static permittivity": 8.31}, "details": {"static permittivity": "a mean over directions, with 8.82 along a, 8.38 along b and 7.74 along c of the calculated Pnma cell"}, "vCPU_hours": 61, "longest_run": "r²SCAN finite-difference Γ-point phonons with their ground state (28 atoms, 80 k-points, spin-polarised): 48 min on 16 vCPUs (Intel Xeon)", "time_is_shared_with": ["HSE06"]}], "functionals with a Hubbard U": [{"method": "PBE+U", "program": "dft", "structure_from": "PBE+U", "calculation": "the dielectric response", "magnetic_order_of_its_ground_state": "antiferromagnetic", "qualified_as": {"refractive index": "of the electrons alone, at long wavelengths", "birefringence": "of the electrons alone, at long wavelengths; in size"}, "values": {"static permittivity": 9.73, "electronic permittivity": 3.15, "refractive index": 1.77, "birefringence": 0.0264}, "details": {"static permittivity": "a mean over directions, with 10.3 along a, 9.92 along b and 8.97 along c of the calculated Pnma cell", "electronic permittivity": "a mean over directions, with 3.15 along a, 3.19 along b and 3.1 along c of the calculated Pnma cell", "refractive index": "a mean over directions, with 1.78 along a, 1.79 along b and 1.76 along c of the calculated Pnma cell"}, "vCPU_hours": 11, "longest_run": "PBE+U DFPT Γ-point phonons, permittivity and Born charges with their ground state (28 atoms, 36 k-points, spin-polarised): 42 min on 16 vCPUs (AMD EPYC)"}, {"method": "PBEsol+U", "program": "dft", "relaxed_again_from": "r²SCAN+U", "calculation": "the dielectric response", "magnetic_order_of_its_ground_state": "antiferromagnetic", "qualified_as": {"static permittivity": "on the crystal relaxed again in that, with a U of 3.5 eV on Fe", "electronic permittivity": "on the crystal relaxed again in that, with a U of 3.5 eV on Fe", "refractive index": "of the electrons alone, at long wavelengths, on the crystal relaxed again in that, with a U of 3.5 eV on Fe", "birefringence": "of the electrons alone, at long wavelengths, on the crystal relaxed again in that, with a U of 3.5 eV on Fe; in size"}, "values": {"static permittivity": 8.79, "electronic permittivity": 3.24, "refractive index": 1.8, "birefringence": 0.0244}, "details": {"static permittivity": "a mean over directions, with 9.32 along a, 8.75 along b and 8.3 along c of the calculated Pnma cell", "electronic permittivity": "a mean over directions, with 3.24 along a, 3.28 along b and 3.19 along c of the calculated Pnma cell", "refractive index": "a mean over directions, with 1.8 along a, 1.81 along b and 1.79 along c of the calculated Pnma cell"}, "vCPU_hours": 9.9, "longest_run": "PBEsol+U DFPT Γ-point phonons, permittivity and Born charges with their ground state (28 atoms, 36 k-points, spin-polarised): 34 min on 16 vCPUs (AMD EPYC)"}, {"method": "r²SCAN+U with independent particles and r²SCAN+U's gap", "program": "dft", "structure_from": "r²SCAN+U", "calculation": "an absorption spectrum", "magnetic_order_of_its_ground_state": "antiferromagnetic", "qualified_as": {"electronic permittivity": "a mean over directions"}, "values": {"electronic permittivity": 3.02}, "vCPU_hours": 3.7, "longest_run": "r²SCAN+U single point with independent-particle optics (28 atoms, 120 k-points, 90 empty bands, spin-polarised): 13 min on 16 vCPUs (AMD EPYC)", "time_is_shared_with": ["r²SCAN+U with independent particles and r²SCAN+U's gap, at 589 nm", "r²SCAN+U with independent particles and r²SCAN+U's gap, at long wavelengths"]}, {"method": "r²SCAN+U with independent particles and r²SCAN+U's gap, at 589 nm", "program": "dft", "structure_from": "r²SCAN+U", "calculation": "an absorption spectrum", "magnetic_order_of_its_ground_state": "antiferromagnetic", "qualified_as": {"refractive index": "a mean over directions", "birefringence": "in size"}, "values": {"refractive index": 1.76, "birefringence": 0.012}, "vCPU_hours": 3.7, "longest_run": "r²SCAN+U single point with independent-particle optics (28 atoms, 120 k-points, 90 empty bands, spin-polarised): 13 min on 16 vCPUs (AMD EPYC)", "time_is_shared_with": ["r²SCAN+U with independent particles and r²SCAN+U's gap", "r²SCAN+U with independent particles and r²SCAN+U's gap, at long wavelengths"]}, {"method": "r²SCAN+U with independent particles and r²SCAN+U's gap, at long wavelengths", "program": "dft", "structure_from": "r²SCAN+U", "calculation": "an absorption spectrum", "magnetic_order_of_its_ground_state": "antiferromagnetic", "qualified_as": {"refractive index": "a mean over directions", "birefringence": "in size"}, "values": {"refractive index": 1.74, "birefringence": 0.0141}, "vCPU_hours": 3.7, "longest_run": "r²SCAN+U single point with independent-particle optics (28 atoms, 120 k-points, 90 empty bands, spin-polarised): 13 min on 16 vCPUs (AMD EPYC)", "time_is_shared_with": ["r²SCAN+U with independent particles and r²SCAN+U's gap", "r²SCAN+U with independent particles and r²SCAN+U's gap, at 589 nm"]}, {"method": "r²SCAN+U, with HSE06's ε∞", "program": "dft", "structure_from": "r²SCAN+U", "calculation": "the dielectric response", "magnetic_order_of_its_ground_state": "antiferromagnetic", "values": {"static permittivity": 8.21}, "details": {"static permittivity": "a mean over directions, with 8.51 along a, 8.38 along b and 7.73 along c of the calculated Pnma cell"}, "vCPU_hours": 34, "longest_run": "r²SCAN+U finite-difference Γ-point phonons with their ground state (28 atoms, 36 k-points, spin-polarised): 59 min on 16 vCPUs (Intel Xeon)", "time_is_shared_with": ["HSE06"]}], "hybrid functionals": [{"method": "B3LYP", "program": "dft", "structure_from": "B3LYP", "calculation": "the dielectric response", "magnetic_order_of_its_ground_state": "antiferromagnetic", "qualified_as": {"refractive index": "of the electrons alone, at long wavelengths", "birefringence": "of the electrons alone, at long wavelengths; in size"}, "values": {"static permittivity": 9.74, "electronic permittivity": 2.92, "refractive index": 1.71, "birefringence": 0.0211}, "details": {"static permittivity": "a mean over directions, with 10.4 along a, 10 along b and 8.81 along c of the calculated Pnma cell", "electronic permittivity": "a mean over directions, with 2.92 along a, 2.96 along b and 2.89 along c of the calculated Pnma cell", "refractive index": "a mean over directions, with 1.71 along a, 1.72 along b and 1.7 along c of the calculated Pnma cell"}, "vCPU_hours": 84, "longest_run": "B3LYP DFPT Γ-point phonons with their ground state (28 atoms, 18 k-points, spin-polarised): 2.2 h on 32 vCPUs (Intel Xeon)"}, {"method": "HSE06", "program": "dft", "structure_from": "r²SCAN+U", "calculation": "the dielectric response", "magnetic_order_of_its_ground_state": "antiferromagnetic", "qualified_as": {"electronic permittivity": "on the structure from r²SCAN+U", "refractive index": "on the structure from r²SCAN+U, of the electrons alone, at long wavelengths", "birefringence": "on the structure from r²SCAN+U, of the electrons alone, at long wavelengths; in size"}, "values": {"electronic permittivity": 2.91, "refractive index": 1.71, "birefringence": 0.00981}, "details": {"electronic permittivity": "a mean over directions, with 2.91 along a, 2.93 along b and 2.9 along c of the calculated Pnma cell", "refractive index": "a mean over directions, with 1.71 along a, 1.71 along b and 1.7 along c of the calculated Pnma cell"}, "vCPU_hours": 5.3, "longest_run": "HSE06 DFPT permittivity and Born charges with their ground state (28 atoms, 12 k-points, spin-polarised): 8.9 min on 32 vCPUs (AMD EPYC)", "time_is_shared_with": ["r²SCAN+U, with HSE06's ε∞"]}, {"method": "HSE06", "program": "dft", "structure_from": "HSE06", "calculation": "the dielectric response", "magnetic_order_of_its_ground_state": "antiferromagnetic", "qualified_as": {"refractive index": "of the electrons alone, at long wavelengths", "birefringence": "of the electrons alone, at long wavelengths; in size"}, "values": {"static permittivity": 8.78, "electronic permittivity": 2.9, "refractive index": 1.7, "birefringence": 0.0106}, "details": {"static permittivity": "a mean over directions, with 9.29 along a, 8.79 along b and 8.26 along c of the calculated Pnma cell", "electronic permittivity": "a mean over directions, with 2.9 along a, 2.92 along b and 2.89 along c of the calculated Pnma cell", "refractive index": "a mean over directions, with 1.7 along a, 1.71 along b and 1.7 along c of the calculated Pnma cell"}, "vCPU_hours": 57, "longest_run": "HSE06 DFPT Γ-point phonons with their ground state (28 atoms, 18 k-points, spin-polarised): 76 min on 32 vCPUs (AMD EPYC)"}, {"method": "HSE06", "program": "dft", "structure_from": "r²SCAN", "calculation": "the dielectric response", "magnetic_order_of_its_ground_state": "antiferromagnetic", "qualified_as": {"electronic permittivity": "on the structure from r²SCAN", "refractive index": "on the structure from r²SCAN, of the electrons alone, at long wavelengths", "birefringence": "on the structure from r²SCAN, of the electrons alone, at long wavelengths; in size"}, "values": {"electronic permittivity": 2.93, "refractive index": 1.71, "birefringence": 0.0123}, "details": {"electronic permittivity": "a mean over directions, with 2.92 along a, 2.95 along b and 2.91 along c of the calculated Pnma cell", "refractive index": "a mean over directions, with 1.71 along a, 1.72 along b and 1.71 along c of the calculated Pnma cell"}, "vCPU_hours": 19, "longest_run": "HSE06 DFPT permittivity and Born charges with their ground state (28 atoms, 36 k-points, spin-polarised): 30 min on 32 vCPUs (Intel Xeon)", "time_is_shared_with": ["r²SCAN, with HSE06's ε∞"]}, {"method": "HSE06", "program": "dft", "structure_from": "r²SCAN+rVV10", "calculation": "the dielectric response", "magnetic_order_of_its_ground_state": "antiferromagnetic", "qualified_as": {"electronic permittivity": "on the structure from r²SCAN+rVV10", "refractive index": "on the structure from r²SCAN+rVV10, of the electrons alone, at long wavelengths", "birefringence": "on the structure from r²SCAN+rVV10, of the electrons alone, at long wavelengths; in size"}, "values": {"electronic permittivity": 2.94, "refractive index": 1.72, "birefringence": 0.0123}, "details": {"electronic permittivity": "a mean over directions, with 2.94 along a, 2.97 along b and 2.93 along c of the calculated Pnma cell", "refractive index": "a mean over directions, with 1.71 along a, 1.72 along b and 1.71 along c of the calculated Pnma cell"}, "vCPU_hours": 16, "longest_run": "HSE06 DFPT permittivity and Born charges with their ground state (28 atoms, 36 k-points, spin-polarised): 29 min on 32 vCPUs (Intel Xeon)", "time_is_shared_with": ["r²SCAN+rVV10, with HSE06's ε∞"]}, {"method": "HSE06", "program": "dft", "structure_from": "r²SCAN+D3", "calculation": "the dielectric response", "magnetic_order_of_its_ground_state": "antiferromagnetic", "qualified_as": {"electronic permittivity": "on the structure from r²SCAN+D3", "refractive index": "on the structure from r²SCAN+D3, of the electrons alone, at long wavelengths", "birefringence": "on the structure from r²SCAN+D3, of the electrons alone, at long wavelengths; in size"}, "values": {"electronic permittivity": 2.92, "refractive index": 1.71, "birefringence": 0.0173}, "details": {"electronic permittivity": "a mean over directions, with 2.92 along a, 2.95 along b and 2.89 along c of the calculated Pnma cell", "refractive index": "a mean over directions, with 1.71 along a, 1.72 along b and 1.7 along c of the calculated Pnma cell"}, "vCPU_hours": 23, "longest_run": "HSE06 DFPT permittivity and Born charges with their ground state (28 atoms, 36 k-points, spin-polarised): 39 min on 32 vCPUs (AMD EPYC)", "time_is_shared_with": ["r²SCAN+D3, with HSE06's ε∞"]}, {"method": "HSE06", "program": "dft", "structure_from": "r²SCAN+D4", "calculation": "the dielectric response", "magnetic_order_of_its_ground_state": "antiferromagnetic", "qualified_as": {"electronic permittivity": "on the structure from r²SCAN+D4", "refractive index": "on the structure from r²SCAN+D4, of the electrons alone, at long wavelengths", "birefringence": "on the structure from r²SCAN+D4, of the electrons alone, at long wavelengths; in size"}, "values": {"electronic permittivity": 2.94, "refractive index": 1.71, "birefringence": 0.0122}, "details": {"electronic permittivity": "a mean over directions, with 2.93 along a, 2.96 along b and 2.92 along c of the calculated Pnma cell", "refractive index": "a mean over directions, with 1.71 along a, 1.72 along b and 1.71 along c of the calculated Pnma cell"}, "vCPU_hours": 21, "longest_run": "HSE06 DFPT permittivity and Born charges with their ground state (28 atoms, 36 k-points, spin-polarised): 36 min on 32 vCPUs (Intel Xeon)", "time_is_shared_with": ["r²SCAN+D4, with HSE06's ε∞"]}, {"method": "HSE06+D3", "program": "dft", "structure_from": "HSE06+D3", "calculation": "the dielectric response", "magnetic_order_of_its_ground_state": "antiferromagnetic", "qualified_as": {"refractive index": "of the electrons alone, at long wavelengths", "birefringence": "of the electrons alone, at long wavelengths; in size"}, "caution": "Some of these results are doubtful; see the notes after them.", "values": {"static permittivity": 8.07, "electronic permittivity": 2.94, "refractive index": 1.71, "birefringence": 0.00988}, "details": {"static permittivity": "a mean over directions, with 8.4 along a, 8.15 along b and 7.66 along c of the calculated Pnma cell", "electronic permittivity": "a mean over directions, with 2.93 along a, 2.96 along b and 2.92 along c of the calculated Pnma cell", "refractive index": "a mean over directions, with 1.71 along a, 1.72 along b and 1.71 along c of the calculated Pnma cell"}, "vCPU_hours": 70, "longest_run": "HSE06+D3 DFPT Γ-point phonons with their ground state (28 atoms, 18 k-points, spin-polarised): 99 min on 32 vCPUs (AMD EPYC)"}, {"method": "HSEsol", "program": "dft", "structure_from": "HSEsol", "calculation": "the dielectric response", "magnetic_order_of_its_ground_state": "antiferromagnetic", "qualified_as": {"refractive index": "of the electrons alone, at long wavelengths", "birefringence": "of the electrons alone, at long wavelengths; in size"}, "values": {"static permittivity": 8.19, "electronic permittivity": 2.97, "refractive index": 1.72, "birefringence": 0.00952}, "details": {"static permittivity": "a mean over directions, with 8.66 along a, 8.11 along b and 7.81 along c of the calculated Pnma cell", "electronic permittivity": "a mean over directions, with 2.96 along a, 2.98 along b and 2.95 along c of the calculated Pnma cell", "refractive index": "a mean over directions, with 1.72 along a, 1.73 along b and 1.72 along c of the calculated Pnma cell"}, "vCPU_hours": 65, "longest_run": "HSEsol DFPT Γ-point phonons with their ground state (28 atoms, 18 k-points, spin-polarised): 87 min on 32 vCPUs (AMD EPYC)"}, {"method": "PBE0", "program": "dft", "structure_from": "PBE0", "calculation": "the dielectric response", "magnetic_order_of_its_ground_state": "antiferromagnetic", "qualified_as": {"refractive index": "of the electrons alone, at long wavelengths", "birefringence": "of the electrons alone, at long wavelengths; in size"}, "values": {"static permittivity": 8.7, "electronic permittivity": 2.9, "refractive index": 1.7, "birefringence": 0.0101}, "details": {"static permittivity": "a mean over directions, with 9.21 along a, 8.7 along b and 8.2 along c of the calculated Pnma cell", "electronic permittivity": "a mean over directions, with 2.9 along a, 2.92 along b and 2.88 along c of the calculated Pnma cell", "refractive index": "a mean over directions, with 1.7 along a, 1.71 along b and 1.7 along c of the calculated Pnma cell"}, "vCPU_hours": 74, "longest_run": "PBE0 DFPT Γ-point phonons with their ground state (28 atoms, 18 k-points, spin-polarised): 1.8 h on 32 vCPUs (Intel Xeon)"}, {"method": "r²SCAN+U with independent particles and HSE06's gap", "program": "dft", "structure_from": "r²SCAN+U", "calculation": "an absorption spectrum", "magnetic_order_of_its_ground_state": "antiferromagnetic", "qualified_as": {"electronic permittivity": "a mean over directions"}, "values": {"electronic permittivity": 2.91}, "vCPU_hours": 3.7, "longest_run": "r²SCAN+U single point with independent-particle optics (28 atoms, 120 k-points, 90 empty bands, spin-polarised): 8.0 min on 16 vCPUs (AMD EPYC)", "time_is_shared_with": ["r²SCAN+U with independent particles and HSE06's gap, at 589 nm", "r²SCAN+U with independent particles and HSE06's gap, at long wavelengths"]}, {"method": "r²SCAN+U with independent particles and HSE06's gap, at 589 nm", "program": "dft", "structure_from": "r²SCAN+U", "calculation": "an absorption spectrum", "magnetic_order_of_its_ground_state": "antiferromagnetic", "qualified_as": {"refractive index": "a mean over directions", "birefringence": "in size"}, "values": {"refractive index": 1.72, "birefringence": 0.0132}, "vCPU_hours": 3.7, "longest_run": "r²SCAN+U single point with independent-particle optics (28 atoms, 120 k-points, 90 empty bands, spin-polarised): 8.0 min on 16 vCPUs (AMD EPYC)", "time_is_shared_with": ["r²SCAN+U with independent particles and HSE06's gap", "r²SCAN+U with independent particles and HSE06's gap, at long wavelengths"]}, {"method": "r²SCAN+U with independent particles and HSE06's gap, at long wavelengths", "program": "dft", "structure_from": "r²SCAN+U", "calculation": "an absorption spectrum", "magnetic_order_of_its_ground_state": "antiferromagnetic", "qualified_as": {"refractive index": "a mean over directions", "birefringence": "in size"}, "values": {"refractive index": 1.71, "birefringence": 0.0145}, "vCPU_hours": 3.7, "longest_run": "r²SCAN+U single point with independent-particle optics (28 atoms, 120 k-points, 90 empty bands, spin-polarised): 8.0 min on 16 vCPUs (AMD EPYC)", "time_is_shared_with": ["r²SCAN+U with independent particles and HSE06's gap", "r²SCAN+U with independent particles and HSE06's gap, at 589 nm"]}]}, "without_a_value": [{"methods": ["the dielectric response, on r²SCANh"], "why": "It ran, and gave no value of this that we count. Its report says: A magnet's response isn't set up here in r²SCANh."}, {"methods": ["the dielectric response, on r²SCAN0"], "why": "It ran, and gave no value of this that we count. Its report says: A magnet's response isn't set up here in r²SCAN0."}, {"methods": ["the dielectric response, on LDA"], "why": "Our set-up doesn't run it: A permittivity needs an insulator, and this crystal has no gap, or almost none. That goes by its ground state in LDA, and not by the real crystal."}, {"methods": ["the electrons' response (functional: r2scan)"], "why": "Our set-up doesn't run it: The response to a field isn't set up here in r²SCAN for a magnet."}, {"methods": ["an absorption spectrum (gap: G0W0)"], "why": "Our set-up doesn't run it: Our memory limits G₀W₀ to a magnetic cell of up to 280 Å³, and this one has 288."}], "notes_on_the_results": {"notes_on_several_methods": [{"methods": ["PBE+D3", "revPBE+D3", "r²SCAN+D3, with HSE06's ε∞", "HSE06, on the structure from r²SCAN+D3", "HSE06+D3"], "note": "D3's coefficients change steeply with this crystal's size, which may have given it a false cell, energy, modulus or magnetic order."}]}}